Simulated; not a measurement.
{"formula": "Nb4ZnC3", "space_group": "P6_3/mmc", "property": "plasma frequency and Fermi velocity", "method": {"name": "r²SCAN", "program": "The DFT code and BoltzTraP2 26.3.1", "known_error": "In our tests on 28 metals, its plasma frequencies missed the measured ones by 13% in the median and were mostly too high, most of all in the magnets Fe and FeSn, at 1.7 and 2.6 times the measured."}, "notes": ["BoltzTraP2 interpolated the bands from 1550 irreducible k-points. The sums over the Fermi surface are at 300 K, without spin–orbit coupling. The plasma frequency is Drude's, unscreened. All electrons are taken to have one mean free path λ, which isn't calculated. Correlations that make electrons heavier are left out."], "values": {"plasma_frequency_eV": 1.56, "rms_fermi_velocity_1e5_m_per_s": 2.86, "resistivity_times_mean_free_path_1e-16_ohm_m2": 63.3, "lowest_plasma_frequency_eV": 1.08, "highest_plasma_frequency_eV": 1.76, "resistivity_times_mean_free_path_along_best_axis_1e-16_ohm_m2": 49.2, "resistivity_times_mean_free_path_along_worst_axis_1e-16_ohm_m2": 149}, "structure": {"cell": {"a": 3.147, "c": 24.011}, "sites": [["Nb", "4e", 0, 0, 0.1586], ["Nb", "4f", "1/3", "2/3", 0.0557], ["Zn", "2c", "1/3", "2/3", 0.25], ["C", "2a", 0, 0, 0], ["C", "4f", "1/3", "2/3", 0.6102]], "relaxed_in": "r²SCAN", "starting_structure": "a calculated one from the Open Quantum Materials Database"}, "ground_state": {"method": "r²SCAN", "program": "dft", "energy_above_hull_meV_per_atom": 42, "magnetic_order": "none"}, "notes_on_the_results": {"notes": ["The plasma frequency is 1.76 eV in the ab plane and 1.08 along c, with a root mean square of 1.56. On their own k-mesh, these sums have 0.15 states per eV and atom at the Fermi level.", "The resistivity times λ is 49.2 × 10⁻¹⁶ Ω m² in the ab plane and 149 along c, with a harmonic mean of 63.3."]}, "run_times": {"this_property": ["r²SCAN single point with band energies, 10 runs (16 atoms, 294 k-points): from 9 s (bands at 96 k-points) to 63 s (bands at 320 k-points) on 16 vCPUs, summing to 4.7 min.", "BoltzTraP2, band interpolation and Boltzmann transport, 5 runs (16 atoms, 9 bands): from 4 s (54 irreducible k-points) to 28 s (1,550 irreducible k-points) on 4 vCPUs (AMD EPYC), summing to 50 s.", "Together these used 78 vCPU-minutes."]}}